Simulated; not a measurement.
{"formula": "K2La2Ti3O10", "space_group": "I4/mmm", "property": "orbital make-up of the electronic states", "method": {"name": "r²SCAN, with Löwdin's projections of the states", "program": "our DFT code", "known_error": "In our tests on 61 crystals, our DFT code and VASP agreed within 0.05 eV on a centre and 1 point on a share nine times in ten, but another choice of orbitals often changes a share by 10 to 60% of itself, and typically moves a centre by 0.1 eV, or by 0.3 for an early metal's d and 0.7 for a metal's p."}, "notes": ["Our DFT code projects the states on free atoms' orbitals, made orthogonal by Löwdin's method, and our own script averages over energy, so counts and shares are approximate.", "A shell's centre is the mean energy of the middle 80% of its filled states, over all its element's atoms, and its marks are the means around their 10% and 90% points. Its count includes its share of the bonds, so a formally empty shell has one too.", "What a shell has below the lowest energy that is counted, as in the 2s bands of N, O and F, is left out, so its count can be short.", "Energies are from the valence-band top, and states are counted down to −12 eV, or −17 for K 3p. A shell may have gaps between its marks, so its centre is a mean and needn't be a level. Weight in a distant band can pull a mark far out, and the centre too.", "The shares of the highest filled and the lowest empty state are means over any states that are degenerate with them. Those within 0.3 eV can differ, since a flatter band nearby can outweigh that state.", "The rest of the states lies in shells that aren't named, such as most elements' outer s, or in no orbital, as between the atoms. Most metals' empty p shells aren't projected on, so their neighbours' counts and shares take in part of that weight.", "The d shell of La is wide enough to take in part of the neighbours' states, so its weight in the filled states can be too high.", "The f shell of La is empty in the free atom, so its count is mixed in from other states, and its weight in the filled states depends much on the projection.", "The remaining notes are on the crystal's structure and ground state.", "The gap in r²SCAN is typically 20 to 30% too narrow, by our tests."], "structure": {"cell": {"a": 3.881, "c": 29.713}, "sites": [["K", "4e", 0, 0, 0.2922], ["La", "4e", 0, 0, 0.4282], ["Ti", "2a", 0, 0, 0], ["Ti", "4e", 0, 0, 0.1408], ["O", "4c", 0, 0.5, 0], ["O", "4e", 0, 0, 0.0645], ["O", "4e", 0, 0, 0.1995], ["O", "8g", 0, 0.5, 0.1275]], "relaxed_in": "r²SCAN", "starting_structure": "a calculated one from the Materials Project"}, "values": {"filled_shells": {"K 3p": {"electrons_per_atom": 6.0, "centre_eV": -11.65, "lower_mark_eV": -11.8, "upper_mark_eV": -11.5}, "La 5d": {"electrons_per_atom": 1.1, "centre_eV": -2.66, "lower_mark_eV": -4.0, "upper_mark_eV": -0.9}, "La 4f": {"electrons_per_atom": 0.2, "centre_eV": -1.61, "lower_mark_eV": -3.5, "upper_mark_eV": -0.4}, "Ti 3d": {"electrons_per_atom": 2.0, "centre_eV": -2.89, "lower_mark_eV": -4.1, "upper_mark_eV": -1.3}, "O 2p": {"electrons_per_atom": 4.9, "centre_eV": -1.97, "lower_mark_eV": -3.8, "upper_mark_eV": -0.5}}, "shares_within_0.3_eV_of_the_valence_band_top_percent": {"O 2p": 95, "La 4f": 1, "La 5d": 1, "Ti 3d": 1, "the rest": 2}, "shares_within_0.3_eV_of_the_conduction_band_bottom_percent": {"Ti 3d": 91, "La 5d": 3, "O 2p": 3, "La 4f": 2}, "shares_of_the_highest_filled_state_percent": {"O 2p": 96, "La 4f": 3, "the rest": 1}, "shares_of_the_lowest_empty_state_percent": {"Ti 3d": 94, "La 5d": 4, "La 4f": 2}}, "ground_state": {"method": "r²SCAN", "program": "our DFT code", "energy_above_hull_meV_per_atom": 0, "magnetic_order": "none"}, "notes_on_the_results": {"notes": ["The highest energy at which K 3p holds most of the states is −11.47 eV, and the next band begins 6.80 eV above that."]}, "run_times": {"this_property": ["Our DFT code, r²SCAN single point with density of states (17 atoms, 7×7×7 k-mesh, 15×15×15 k-mesh for the density of states): 34 s on 16 vCPUs (AMD EPYC)."]}}